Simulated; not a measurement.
{"guest": "Rh", "face": "W(110)", "about": "Rh in place of W, from the face inwards. That bears on whether it gathers at the face of a growing film of W, or is buried in it.", "method": "Plane-wave PAW DFT in VASP 6.6.1, with its usual datasets at 450 eV. rev-vdW-DF2 made the structures, from the proposals of the learned potential PET-MAD. RPBE, BEEF-vdW and r²SCAN+rVV10 are single points on those, with all lengths scaled to each one's own lattice. The face is an ideal one, in a small cell with no other defect, and energies are electronic unless they say otherwise. The slab is W48, 11.1 Å thick with its lowest 16 atoms held, in a cell of 0.57 nm² by 24.7 Å. Its k-mesh is 3×3 for structures and 5×5 for energies, which are extrapolated from a Gaussian smearing of 0.2 eV, and have a dipole correction. The slab's runs have no spin, and each state was tested for a magnet from one start in rev-vdW-DF2. Against rev-vdW-DF2's, lengths are +0.8% in RPBE, +0.5% in BEEF-vdW, -0.1% in r²SCAN+rVV10. The guest is counted from solid Rh, and the atom that it replaces from solid W.", "search": "One W atom was replaced in each of 3 of its planes. At each site, PET-MAD relaxed 32 starts up to 1.5 Å off the site, and DFT the lowest one or two that stayed within 2.4 Å of it and left the other atoms on theirs. Any structure in which whole planes of the film had slid was set aside, even if lower, since these values are for the unfaulted film. The guest may be lower between the atoms, on top of the face, or where a neighbour has filled the site, none of which is sought here, and nor is any barrier.", "known_errors": ["Our check against measurements, mostly quoted ones, had only lone atoms in pure metals, with no halogen and only two on a lattice site. It added the interstitials' zero-point energies. For the deepest H's energy against the enthalpy of solution in the bulk, in 14 cases (H), rev-vdW-DF2 was off by a mean 0.11 eV (24% of their mean size), and by 21% in the changes between them, which met our mark. The first figure is 42% in RPBE, 52% in BEEF-vdW and 23% in r²SCAN+rVV10. For the face's state against the deepest, beside the enthalpy of segregation, in 15 cases (C, S, Si and H), rev-vdW-DF2 was off by a mean 0.29 eV (23% of their mean size), and by 56% in the changes between them, which missed our mark. The first figure is 25% in RPBE, 25% in BEEF-vdW and 30% in r²SCAN+rVV10. Those on a lattice site were off by 0.70 eV (50%) and 0.75 eV (79%), against measurements that we had marked beforehand as weak.", "In random samples, the differences between a case's states and tops moved by a mean 0.01 eV (1% of their mean size) and at most 0.10 eV, in 174 cases, with two more k-points each way in rev-vdW-DF2. Lone atoms' formation energies then moved by a mean 0.01 eV (1% of their mean size) and at most 0.14 eV, in 171 cases. The Bader charges' grid wasn't tested.", "Our DFT code, a second code with its own datasets, differed on the energies between states and tops by a mean 0.02 eV (1% of their mean size) and at most 0.14 eV, in 122 cases, and in r²SCAN+rVV10 by a mean 0.02 eV (1% of their mean size) and at most 0.15 eV, in 122 cases. It didn't repeat the formation energies.", "On lattice sites, a larger slab moved those differences in rev-vdW-DF2 by a mean 0.11 eV (13% of their mean size) and at most 0.53 eV, in 18 cases, and the formation energies by a mean 0.09 eV (5% of their mean size) and at most 0.59 eV, in 20 cases.", "Between the atoms, a larger slab moved those differences in rev-vdW-DF2 by a mean 0.08 eV (4% of their mean size) and at most 0.37 eV, in 9 cases, and the formation energies by a mean 0.05 eV (4% of their mean size) and at most 0.20 eV, in 9 cases.", "With three times the starts, on the same potential, 1 of 119 states and 1 of 15 tops were new or over 0.05 eV lower."], "sites": [{"site_under_the_outermost_atoms_Å": 0.0, "the_guest_lies": "in the site", "formation_energy_eV": {"rev-vdW-DF2": -0.44, "RPBE": -0.48, "BEEF-vdW": -0.51, "r²SCAN+rVV10": -0.38, "range": "0.13 eV, 29% of their mean size", "signs": "agree"}, "energy_over_that_at_4.4_Å_eV": {"rev-vdW-DF2": -1.27, "RPBE": -1.29, "BEEF-vdW": -1.36, "r²SCAN+rVV10": -1.34, "range": "0.09 eV, 7% of their mean size", "signs": "agree"}, "in_rev-vdW-DF2": {"move_off_the_site_Å": 0.07, "height_over_the_clean_face's_outermost_atoms_Å": -0.07, "nearest_neighbours_Å": {"W": [2.67, 2.67, 2.79, 2.79, 2.79, 2.79, 3.05, 3.05, 3.17, 3.17]}, "bader_charge_e": -0.77, "largest_move_of_a_film_atom_Å": 0.04, "it_and_its_neighbours_Å": "Rh 0.00 0.00 -0.07; W -1.32 0.93 -2.19; W 1.32 -0.93 -2.19; W 0.01 2.79 0.00; W -2.62 -0.93 0.00; W 2.63 0.93 0.00; W -0.01 -2.79 0.00; W -1.28 -1.81 -2.15; W 1.28 1.81 -2.15; W -2.59 1.83 -0.01; W 2.59 -1.83 -0.01"}}, {"site_under_the_outermost_atoms_Å": 2.2, "the_guest_lies": "in the site", "formation_energy_eV": {"rev-vdW-DF2": 0.76, "RPBE": 0.78, "BEEF-vdW": 0.8, "r²SCAN+rVV10": 0.94, "range": "0.18 eV, 22% of their mean size", "signs": "agree"}, "energy_over_that_at_4.4_Å_eV": {"rev-vdW-DF2": -0.06, "RPBE": -0.03, "BEEF-vdW": -0.05, "r²SCAN+rVV10": -0.02, "range": "0.04 eV, of values near zero", "signs": "too near zero to tell"}, "in_rev-vdW-DF2": {"move_off_the_site_Å": 0.1, "height_over_the_clean_face's_outermost_atoms_Å": -2.26, "nearest_neighbours_Å": {"W": [2.71, 2.71, 2.76, 2.76, 2.76, 2.76, 2.82, 2.82, 3.08, 3.08, 3.11, 3.12, 3.12, 3.12]}, "bader_charge_e": -0.74, "largest_move_of_a_film_atom_Å": 0.07, "it_and_its_neighbours_Å": "Rh 0.00 0.00 -2.26; W -1.31 0.93 -4.45; W 1.31 -0.93 -4.45; W 0.00 2.76 -2.16; W -2.60 -0.92 -2.16; W 2.60 0.92 -2.16; W 0.00 -2.76 -2.16; W -1.34 0.95 0.03; W 1.34 -0.95 0.03; W 1.28 1.81 -4.40; W -1.28 -1.81 -4.40; W 1.27 1.80 -0.06; W -1.27 -1.80 -0.06; W -2.55 1.80 -2.17; W 2.55 -1.80 -2.17"}}, {"site_under_the_outermost_atoms_Å": 4.4, "the_guest_lies": "in the site", "formation_energy_eV": {"rev-vdW-DF2": 0.82, "RPBE": 0.82, "BEEF-vdW": 0.85, "r²SCAN+rVV10": 0.96, "range": "0.14 eV, 16% of their mean size", "signs": "agree"}, "in_rev-vdW-DF2": {"move_off_the_site_Å": 0.01, "height_over_the_clean_face's_outermost_atoms_Å": -4.43, "nearest_neighbours_Å": {"W": [2.76, 2.76, 2.77, 2.77, 2.77, 2.77, 2.78, 2.78, 3.13, 3.13, 3.14, 3.14, 3.14, 3.14]}, "bader_charge_e": -0.77, "largest_move_of_a_film_atom_Å": 0.05, "it_and_its_neighbours_Å": "Rh 0.00 0.00 -4.43; W 1.31 -0.93 -6.68; W -1.31 0.92 -6.68; W 0.00 2.77 -4.42; W 2.61 0.92 -4.42; W -2.61 -0.93 -4.42; W 0.00 -2.77 -4.42; W -1.31 0.92 -2.15; W 1.30 -0.92 -2.16; W 1.28 1.81 -6.64; W -1.28 -1.81 -6.64; W -2.56 1.81 -4.43; W 2.56 -1.81 -4.43; W 1.28 1.81 -2.21; W -1.28 -1.81 -2.21"}}], "run_times": ["rev-vdW-DF2 single points on a crystal at several volumes in VASP, 2 runs (1 atoms): 361 to 403 s each on 16 vCPUs (AMD EPYC).", "RPBE single points on a crystal at several volumes in VASP, 2 runs (1 atoms): 21 to 28 s each on 16 vCPUs (AMD EPYC, Intel Xeon).", "BEEF-vdW single points on a crystal at several volumes in VASP, 2 runs (1 atoms): 228 to 242 s each on 16 vCPUs (Intel Xeon).", "r²SCAN+rVV10 single points on a crystal at several volumes in VASP, 2 runs (1 atoms): 82 to 94 s each on 16 vCPUs (AMD EPYC).", "a search with the learned potential PET-MAD, 4 runs (48 atoms): 35 to 48 s each on 16 vCPUs (AMD EPYC).", "rev-vdW-DF2 relaxation of a slab in VASP, with the learned potential PET-MAD choosing the steps, 5 runs (48 atoms): 575 to 810 s each on 16 vCPUs (AMD EPYC).", "rev-vdW-DF2 single point on a slab in VASP, with Bader's charges by critic2, 4 runs (48 atoms): 569 to 1,076 s each on 16 vCPUs (AMD EPYC, Intel Xeon).", "RPBE, BEEF-vdW and r²SCAN+rVV10 single points on a slab in VASP, 4 runs (48 atoms): 2,260 to 3,646 s each on 16 vCPUs (AMD EPYC, Intel Xeon).", "rev-vdW-DF2 test for spin in VASP, 4 runs (48 atoms): 1,117 to 1,873 s each on 16 vCPUs (AMD EPYC, Intel Xeon)."]}